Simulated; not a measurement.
{"formula": "MgGeO3", "space_group": "C2/c", "property": "point defect", "of": {"defect": "Nd on Mg's site", "site": ["Mg", "4e", 0, 0.7305, 0.25]}, "method": {"name": "r²SCAN supercell at one k-point, searched from several starting structures in PBEsol, corrected for its size, and set against HSE06's band edges, with the 4f electrons of Nd held in the core, as many as Nd³⁺ has", "program": "VASP 6.6.1, with our DFT code for the band edges and the permittivity, and pydefect 0.10.1 for the correction", "known_error": "This sort of defect wasn't checked systematically, but donors' levels deeper than 0.1 eV were 0.4 eV from measured ones on average, and anion vacancies' 0.6 eV; any level at which the 4f shell of Nd gains or loses an electron is missing, and so is any charge that needs one; formation energies were 0.5 eV off for Schottky and Frenkel pairs, nearly all in halides, and a like calculation of neutral oxygen vacancies was 0.8 eV off."}, "notes": ["Charges from +1 to −1 were calculated, in a supercell of 80 atoms whose images lie 10.0 Å apart. There, at one mean-value k-point, away from Γ, VASP relaxed nine defect structures with PBEsol, and then, with r²SCAN, the best at each charge that the defect held. A relaxation stops, often at its first step in the second functional, once it is predicted to gain under 4 meV more in the first or 8 meV in the second, and that gain is counted. One that runs out of steps may have up to 50 meV left. The size correction (after Kumagai and Oba) uses a static permittivity of 7.5 to 9.0 by axis. Of two sites it is on the one that is lowest at a charge of +1, by 0.67 eV in PBEsol. Its other charges were started only there, and on another site its levels may differ.", "The 4f electrons of Nd are held in the core, so any band edge, level or trapping that they would bring is left out.", "The remaining notes are on the crystal's structure and ground state.", "The gap in r²SCAN is typically 20 to 30% too narrow, by our tests."], "caution": "Some of these results are doubtful; see the notes after them.", "values": {"host_band_gap_eV": 4.59, "stable_charges": [1, 0], "further_charges_may_be_stable": true, "transition_levels": [{"charges": "+1/0", "above_valence_band_eV": null, "below_conduction_band_eV": null}], "formation_energy_with_fermi_level_at_valence_band_top_eV": {"+1": -1.39, "0": null}, "formation_energy_with_fermi_level_in_mid_gap_eV": 0.91, "growth_for_these_energies": {"favours_the_defect": "most", "chemical_potentials_from_elements_at_0_K_eV": {"Nd": -5.54, "Mg": -3.45}, "in_equilibrium_with": ["elemental Ge", "solid Mg₂GeO₄ from the Materials Project", "solid Nd₂Ge₂O₇ (structure by analogy)"]}, "unpaired_electrons_outside_4f_shells": {"+1": 0, "0": 1}}, "structure": {"cell": {"a": 9.604, "b": 8.931, "c": 5.163, "beta": 100.84}, "sites": [["Mg", "4e", 0, 0.0926, 0.25], ["Mg", "4e", 0, 0.7305, 0.25], ["Ge", "8f", 0.1997, 0.4052, 0.29], ["O", "8f", 0.116, 0.0904, 0.6309], ["O", "8f", 0.1172, 0.2566, 0.1182], ["O", "8f", 0.1389, 0.4302, 0.5981]], "relaxed_in": "r²SCAN", "starting_structure": "a measured one from the Crystallography Open Database"}, "ground_state": {"method": "r²SCAN", "program": "our DFT code", "energy_above_hull_meV_per_atom": 0, "magnetic_order": "none"}, "notes_on_the_results": {"notes": ["Aligned by the mean electrostatic potential, HSE06's valence-band top lies 0.84 eV below r²SCAN's, and its conduction-band bottom 0.30 eV above r²SCAN's, whose gap is 3.45 eV with the supercell's settings. Unless it is said below, a deep level stays put while those edges move, so its depth changes by that edge's shift.", "It isn't known whether the defect can turn negative.", "At a charge of +1, it has 6 O at 2.28 to 2.40 Å, where Mg had 6 O at 2.02 to 2.20 Å, and lies 0.3 Å off the site. At a charge of 0 the defect has the localised electron. 32% of its orbital is on one Ge, with 42% in all on three O nearby. The Ge's 4 bonds to O, of 1.71 to 1.84 Å, lengthen by between 0.06 and 0.19 Å. The Ge moves 0.30 Å relative to those neighbours.", "The following capture's numbers are only for information, and aren't settled, since the energy of one of its two charges isn't. At a charge of 0 the defect can capture a hole from the valence-band top, which frees 3.97 eV. The atoms then move, by 4.6 amu^½ Å in mass-weighted distance, and give 1.88 eV to phonons, so the emission peaks at 2.08 eV. Of that relaxation, 0.31 eV is the correction for the cell's size, mostly for the ions' polarisation beyond it. The motion and its forces are only those within the cell. By the forces that set off that motion, the phonons' mean energy is 58 meV, and so the Huang–Rhys factor is 32. That makes the band 0.78 eV wide at half its height in the cold, and 0.87 eV at 300 K. The two states' parabolas cross 0.58 eV up, which is the classical barrier to capture without light. Any error in HSE06's gap passes into these energies.", "At a charge of 0 the electron is loosely trapped. In our tests such ones came out up to 1.1 eV deeper than in HSE06, so that charge's energy and levels aren't settled.", "These numbers aren't settled, and are only for information. With the Fermi level at the valence-band top, the formation energy came out at 2.58 eV at a charge of 0. A localised carrier's energy is from an orbital of the distorted cell without it, and moves with its band edge from r²SCAN to HSE06. Counted from the valence-band top, the runs put the level (+1/0) at 3.97 eV.", "O₂ is taken as no richer than at 1000 K and 1 bar, and all else is at 0 K. With the Fermi level less than 1.39 eV above the valence-band top its energy is below zero, so it would form until it had pushed the Fermi level back.", "Only the nearest neighbours are listed, so longer bonds may be left out. HSE06 often makes so wide a gap too narrow, by a few tenths of an eV or, in the widest, by over 2 eV, so levels may lie further from one edge or both than is given, and one just inside the true gap may be missed. The edges' error also passes into the formation energies of charged states, and of those with a shallow or localised carrier."]}, "run_times": {"this_property": ["Our DFT code, r²SCAN single point (20 atoms, 48 k-points): 9 s on 4 vCPUs (AMD EPYC).", "Our DFT code, HSE06 single point with band energies (20 atoms, 30 k-points, bands at 1 k-point): 48 s on 16 vCPUs (AMD EPYC).", "Our DFT code, r²SCAN single point with band energies (20 atoms, 90 k-points, bands at 4 k-points): 15 s on 4 vCPUs (AMD EPYC).", "Our DFT code, r²SCAN DFPT Γ-point phonons, permittivity and Born charges with their ground state (20 atoms, 48 k-points, further k-points of its own for the field's response): 42 s on 16 vCPUs (AMD EPYC).", "pydefect, finite-size charge corrections, 15 runs: 2 to 3 s each on 4 vCPUs (Intel Xeon), summing to 34 s.", "Its runs, timed or not, include those on the perfect crystal, and any on an element, but not those behind its hull of competing phases."]}}